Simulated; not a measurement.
{"formula": "Fr2ZnFe(CN)6", "space_group": "Fm-3m", "property": "spin–orbit splittings at the band edges", "method": {"name": "r²SCAN with spin–orbit coupling", "program": "dft", "known_error": "In our tests on 11 semiconductors with no atom heavier than tellurium, r²SCAN's split-off energies were typically 5% under the measured ones (in Carrier and Wei, arXiv:cond-mat/0403409), while its gaps are usually too narrow, and its spin splittings have had only one test against measurement (Sakano et al., arXiv:1205.3005)."}, "notes": ["The bands, and so the gap, were made self-consistent with spin–orbit coupling, with no atom moved.", "The crystal has an inversion, which with time reversal keeps every level twofold, so no band's spins are split.", "Coordinates of k are in the reciprocal axes of the conventional cell.", "The remaining notes are on the crystal's structure and ground state.", "Nearly all the compounds of Fr from which the hull is built are copies of like elements' compounds, so a missing competing phase is likelier than usual.", "The gap in r²SCAN is typically 20 to 30% too narrow, by our tests."], "values": {"r²SCAN_gap_without_the_coupling_eV": 4.64, "r²SCAN_gap_with_the_coupling_eV": 4.62, "valence_top_at": "X", "conduction_bottom_at": "near k = (0.35, 0, 0)", "valence_spin_splitting_meV": 0, "valence_spin_splitting_coefficient_α_eV_Å": 0, "conduction_spin_splitting_meV": 0, "conduction_spin_splitting_coefficient_α_eV_Å": 0}, "structure": {"cell": {"a": 10.373}, "sites": [["Fr", "8c", 0.25, 0.25, 0.25], ["Zn", "4a", 0, 0, 0], ["Fe", "4b", 0.5, 0.5, 0.5], ["C", "24e", 0.3185, 0, 0], ["N", "24e", 0.2059, 0, 0]], "relaxed_in": "r²SCAN", "starting_structure": "a guess, made by putting other elements into another crystal's structure, with its cell estimated from like compounds, by learned potentials and a fit to DFT's volumes"}, "ground_state": {"method": "r²SCAN", "program": "dft", "energy_above_hull_meV_per_atom": 0, "magnetic_order": "none"}, "notes_on_the_results": {"notes": ["Without the coupling, neither edge is a threefold level that lies clear of the other bands, so no split-off energy is given."]}, "run_times": {"this_property": ["r²SCAN+SOC single point with band energies (16 atoms, 3×3×3 k-mesh, with a search for the band edges over many further k-points): 66 s on 16 vCPUs (Intel Xeon)."]}}